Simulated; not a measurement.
{"formula": "Fe3Pt4Zn", "space_group": "Pmmm", "property": "magnetic ground state among collinear orders", "method": {"name": "r²SCAN", "program": "dft", "known_error": "On metals of V to Ni other than oxides and halides in our tests, it told rightly whether a magnet has a net moment or is an antiferromagnet in 82 of 96, made strong magnets' net moments 14% too large on average, and gave moments to 13 of 22 that have no magnetic order. Its competing phases and elements may have used any of our builds. Put on one zero, their energies agreed within 0.13 meV per atom in nine of ten, but about one magnetic run in fifty ended in another state."}, "notes": ["The moments are spins alone, and a site's is that within a sphere whose radius is about 0.4 of its atom's shortest bond.", "A label such as Fe1 counts that element's sites, in the structure's order.", "The values with spin–orbit coupling rest on a further run, with no atom moved and the spins started along c. All the others leave it out.", "r²SCAN puts the magnetic metals Cr, Fe and Co too low in energy beside many of their compounds, so one that has been made can seem unstable, most of all where that element is among its competing phases.", "Plain r²SCAN's moments in the antiferromagnetic metals that we tested were about right where the measured ones are large, but 1 to 2 μB too high where those are about 2 μB or less. Plain r²SCAN also gives moments, small or large, to many metals that have no magnetic order."], "caution": "Some of these results are doubtful; see the notes after them.", "structure": {"cell": {"a": 3.581, "b": 3.959, "c": 7.917}, "sites": [["Fe", "1a", 0, 0, 0], ["Fe", "2r", 0, 0.5, 0.25], ["Pt", "1f", 0.5, 0.5, 0], ["Pt", "1h", 0.5, 0.5, 0.5], ["Pt", "2s", 0.5, 0, 0.247], ["Zn", "1c", 0, 0, 0.5]], "relaxed_in": "r²SCAN", "starting_structure": "a calculated one from the Alexandria database"}, "values": {"magnetic_order": "antiferromagnetic", "kind_of_order_is_decided_in_this_method": true, "net_moment_μB_per_formula_unit": 0.0, "site_moments_μB": {"Fe1": [3.35, -3.35], "Fe2": [3.37, -3.37]}, "with_spin_orbit": {"sizes_of_spin_moments_μB": {"Fe": 3.35}}, "without_it_on_the_same_k_points": {"sizes_of_spin_moments_μB": {"Fe": 3.36}}, "list_of_orders": [{"order": "parallel spins", "energy_meV_per_magnetic_atom": 0}, {"order": "the ground state's order (spins opposed in all of the Fe1–Fe2 pairs at 2.74 Å, all of the Fe1–Fe1 pairs at 3.65 Å and none of the Fe2–Fe2 pairs at 4.00 Å)", "energy_meV_per_magnetic_atom": 3.7}, {"order": "spins opposed in none of the Fe1–Fe2 pairs at 2.74 Å, none of the Fe1–Fe1 pairs at 3.65 Å and all of the Fe2–Fe2 pairs at 4.00 Å", "energy_meV_per_magnetic_atom": 6.1}]}, "ground_state": {"method": "r²SCAN", "program": "dft", "energy_above_hull_meV_per_atom": 35}, "notes_on_the_results": {"notes": ["By their coarse meshes of k-points, the list's energies can be several meV off.", "Spins are opposed in all of the Fe1–Fe2 pairs at 2.80 Å and in all of the Fe1–Fe1 pairs at 3.58 Å. The spins form alternating (120) layers, 1.7 Å apart.", "This is the lowest state found from 20 collinear starts. The list's distances and energies, per Fe, are from rougher runs with fewer k-points, on the structure relaxed from parallel spins. With the two compared states relaxed and with the full k-points, this state lies 7.3 meV per Fe below parallel spins. The list leaves out further states, from +6.4 up.", "This order ends lower than in the list, after a relaxation that strains the crystal by up to 1.8% and shifts atoms by up to 0.05 Å."]}}